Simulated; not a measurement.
{"formula": "La2AgAu6", "space_group": "P-3m1", "property": "orbital make-up of the electronic states", "method": {"name": "r²SCAN, with Löwdin's projections of the states", "program": "our DFT code", "known_error": "In our tests on 61 crystals, our DFT code and VASP agreed within 0.05 eV on a centre and 1 point on a share nine times in ten, but another choice of orbitals often changes a share by 10 to 60% of itself, and typically moves a centre by 0.1 eV, or by 0.3 for an early metal's d and 0.7 for a metal's p."}, "notes": ["Our DFT code projects the states on free atoms' orbitals, made orthogonal by Löwdin's method, and our own script averages over energy, so counts and shares are approximate.", "A shell's centre is the mean energy of the middle 80% of its filled states, over all its element's atoms, and its marks are the means around their 10% and 90% points. Its count includes its share of the bonds, so a formally empty shell has one too.", "Energies are from the Fermi level, and states are counted down to −12 eV, or −17 for La 5d. A shell may have gaps between its marks, so its centre is a mean and needn't be a level. Weight in a distant band can pull a mark far out, and the centre too.", "Densities of states are of both spins, and are converged to about 5%, except beside narrow peaks and in dips. Those at the Fermi level are averaged over about 0.1 eV, so beside a steep edge they take in its tail.", "The d shell of La is wide enough to take in part of the neighbours' states, so its weight in the filled states and at the Fermi level can be too high.", "The f shell of La is empty in the free atom, so its count is mixed in from other states, and its weight in the filled states and at the Fermi level depends much on the projection.", "These states are calculated without spin–orbit coupling, which would split Au 5d."], "caution": "Some of these results are doubtful; see the notes after them.", "structure": {"cell": {"a": 6.436, "c": 5.587}, "sites": [["La", "2d", "1/3", "2/3", 0.1734], ["Ag", "1a", 0, 0, 0], ["Au", "6i", 0.1841, 0.8159, 0.6789]], "relaxed_in": "r²SCAN", "starting_structure": "a calculated one from the Alexandria database"}, "values": {"filled_shells": {"La 5d": {"electrons_per_atom": 2.1, "centre_eV": -3.07, "lower_mark_eV": -6.1, "upper_mark_eV": -0.3}, "La 4f": {"electrons_per_atom": 0.2, "centre_eV": -2.77, "lower_mark_eV": -5.6, "upper_mark_eV": -0.2}, "Ag 4d": {"electrons_per_atom": 9.8, "centre_eV": -4.66, "lower_mark_eV": -6.0, "upper_mark_eV": -3.0}, "Au 5d": {"electrons_per_atom": 9.7, "centre_eV": -4.5, "lower_mark_eV": -5.9, "upper_mark_eV": -3.0}}, "states_at_the_fermi_level_per_eV_per_atom": 0.43, "mean_states_per_eV_per_atom_in_ranges_from_the_fermi_level": {"−1.5 to 0 eV": 0.38, "−0.3 to 0 eV": 0.38, "0 to 0.3 eV": 0.54, "0 to 1.5 eV": 0.67}, "shares_at_the_fermi_level_percent": {"La 5d": 44, "Au 5d": 9, "La 4f": 5, "Ag 4d": 1, "the rest": 41}, "states_at_the_fermi_level_per_eV_per_atom_of_its_element": {"La 5d": 0.84, "La 4f": 0.095, "Ag 4d": 0.052, "Au 5d": 0.057}}, "ground_state": {"method": "r²SCAN", "program": "our DFT code", "energy_above_hull_meV_per_atom": 88, "magnetic_order": "none"}, "notes_on_the_results": {"notes": ["Within 1.5 eV of the Fermi level the density of states, per eV and atom and averaged over about 0.1 eV, is highest (1.07) at the upper end of that range. Within 1.5 eV of the Fermi level it is lowest (0.24) at −0.75 eV.", "The rest of the states lies in shells that aren't named, such as most elements' outer s, or in no orbital, as between the atoms. At the Fermi level it is so large that the named shells are a poor description. Most metals' empty p shells aren't projected on, so their neighbours' counts and shares take in part of that weight."]}, "run_times": {"this_property": ["Our DFT code, r²SCAN single point with density of states (9 atoms, 7×7×7 k-mesh, 12×12×12 k-mesh for the density of states): 21 s on 16 vCPUs (AMD EPYC)."]}}